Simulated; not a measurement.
{"formula": "Zr8ON2", "space_group": "C2/m", "property": "surface energy and work function", "of": {"face": "(1 1 0)", "termination": "half a plane of O, with Zr at 0.67 Å beneath it as cut"}, "method": {"name": "r²SCAN on a slab", "program": "dft", "known_error": "In our r²SCAN tests, work functions were 0.2 eV too low on average and up to 0.7 (37 faces of 16 crystals), and five elements' mean surface energies within 21% of measurement; compounds' are untested."}, "notes": ["The surface stress is rough: in our test on one face of a metal, it went from 0.8 to 1.9 N/m with the mesh and the thickness.", "The cut leaves half of one plane on each side, and a face that ends in a whole plane can have very different values.", "The cut breaks 31.9 Zr–Zr (3.00 to 3.36 Å) and 9.6 Zr–O (2.23 to 2.28 Å) bonds per nm², for the two new faces together.", "The slab is bare and stoichiometric. A learned potential (PET-OMat) chose its cut and starting positions, from which r²SCAN relaxed it. A reconstruction may have been missed, and no other thickness was tried."], "structure": {"cell": {"a": 10.286, "b": 7.688, "c": 4.88, "beta": 91.27}, "sites": [["Zr", "4i", 0.1741, 0, 0.7341], ["Zr", "4i", 0.3904, 0, 0.2469], ["Zr", "8j", 0.1058, 0.2143, 0.2387], ["O", "2a", 0, 0, 0], ["N", "4i", 0.3858, 0, 0.7399]], "relaxed_in": "r²SCAN", "starting_structure": "a calculated one from the Alexandria database", "slab": {"atoms": 44, "thickness_A": 12.3, "surface_cell": {"a": 4.88, "b": 12.84, "gamma": 89.0}}}, "values": {"surface_energy_J_per_m2": 2.02, "work_function_eV": 3.31, "tensile_surface_stress_averaged_over_directions_N_per_m": 2.4, "outer_atoms_move_out_from_slab_middle_A": {"O": -0.2}}, "ground_state": {"method": "r²SCAN", "program": "dft", "energy_above_hull_meV_per_atom": 10, "magnetic_order": "none"}, "notes_on_the_results": {"notes": ["Another cut of this face gives 2.06 J/m², as the mean of its two sides."]}, "run_times": {"this_property": ["The learned potential PET-OMat, first guess at the structure, which DFT may not use (11 atoms): 10 s on 4 vCPUs (Intel Xeon).", "The learned potential PET-OMat, screening and relaxations of candidate slabs, 3 runs (at most 112 atoms): from 37 s (1 face) to 4.0 min (12 faces) on 16 vCPUs (AMD EPYC), summing to 5.6 min.", "r²SCAN relaxation in a fixed cell, 2 runs (cell with vacuum): 64 s (33 atoms, 36 k-points, 5 steps) and 2.3 min (66 atoms, 18 k-points, 8 steps) on 16 vCPUs (AMD EPYC).", "r²SCAN relaxation in a fixed cell (22 atoms, 40 k-points, cell with vacuum, 5 steps): 58 s on 4 vCPUs (Intel Xeon 6975P-C).", "r²SCAN single point, 4 runs: from 48 s (11 atoms, 1,134 k-points) to 5.2 min (33 atoms, 81 k-points, cell with vacuum) on 4 vCPUs (Intel Xeon), summing to 12 min.", "r²SCAN single point (66 atoms, 45 k-points, cell with vacuum): 2.2 min on 16 vCPUs (AMD EPYC).", "r²SCAN single point (22 atoms, 630 k-points): 6 s on one H100 GPU.", "r²SCAN relaxation in a fixed cell, 3 runs (cell with vacuum): from 76 s (22 atoms, 48 k-points, 6 steps) to 1.9 min (44 atoms, 24 k-points, 7 steps) on 16 vCPUs (Intel Xeon), summing to 5.0 min.", "r²SCAN single point, 6 runs: from 76 s (11 atoms, 1,188 k-points) to 2.4 min (22 atoms, 660 k-points) on 16 vCPUs (Intel Xeon), summing to 11 min.", "Together these used 8.1 vCPU-hours and 6 s of an H100.", "These runs were for 6 cuts of its faces together."]}}